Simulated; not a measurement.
{"formula": "AuGaTe2", "space_group": "Pna2_1", "property": "electric field gradients and quadrupole couplings", "method": {"name": "r²SCAN+rVV10", "program": "dft", "known_error": "These runs use's own PAW data, which differ from the ground state's."}, "notes": ["The gradients are for atoms at rest. Vzz is the tensor's principal value of largest size. A coupling is the size of eQVzz/h, for the isotope's tabulated quadrupole moment Q (Stone, IAEA, INDC(NDS)-0833, 2021). A site's number counts its element's sites in the structure's order.", "Spin–orbit coupling is left out, which can move the gradients at and beside Au and Te. In our tests it moved some heavy elements' by next to nothing, and Bi's in Bi₂Se₃ by over half."], "caution": "Some of these results are doubtful; see the notes after them.", "structure": {"cell": {"a": 7.514, "b": 8.726, "c": 7.2}, "sites": [["Au", "4a", 0.1008, 0.1315, 0], ["Ga", "4a", 0.0769, 0.6289, 0.0164], ["Te", "4a", 0.0694, 0.6214, 0.6482], ["Te", "4a", 0.088, 0.1216, 0.6277]], "relaxed_in": "r²SCAN+rVV10", "starting_structure": "a calculated one from the Alexandria database"}, "values": {"sites": {"Au": {"Vzz_1e21_V_per_m2": -7.13, "asymmetry": 0.63, "Vzz_axis": "at 18° to its shortest bond (to Te)", "isotope": "197Au", "quadrupole_coupling_size_MHz": 94.2, "highest_NQR_line_MHz": 50.1}, "Ga": {"Vzz_1e21_V_per_m2": -1.12, "asymmetry": 0.74, "isotope": "69Ga", "quadrupole_coupling_size_MHz": 4.64, "highest_NQR_line_MHz": 2.52}, "Te1": {"Vzz_1e21_V_per_m2": -20.4, "asymmetry": 0.77}, "Te2": {"Vzz_1e21_V_per_m2": -18.2, "asymmetry": 0.83}}}, "ground_state": {"method": "r²SCAN+rVV10", "program": "dft", "energy_above_hull_meV_per_atom": 43, "magnetic_order": "none"}, "notes_on_the_results": {"notes": ["By Löwdin's projections in the DFT code, Au's d orbitals hold 9.80 electrons, and dxy + dx²−y² − (dxz + dyz)/2 − dz² is +0.01, with z along the axis of Vzz. These counts move charge from anions to cations, so they compare only between sites with like neighbours, and to about 0.03 electron. A positive imbalance makes Vzz more positive, but uneven p orbitals, which aren't counted, often outweigh it.", "The gradient at Au is less sure than the known error says. Those of linear gold(I) were 11 to 38% too small, and those of square-planar gold(III) up to 1.9 mm/s off, most of all where the measured one is near zero.", "At Ga, Te1 and Te2, a coarser mesh of k-points may change the gradient by up to a quarter, or by 0.04 × 10²¹ V/m² where it is small.", "Where the asymmetry is near 1, Vzz's sign and axis say little.", "The remaining notes are on the crystal's structure and ground state.", "Another structure of this formula, one built by analogy with a form of AuAlTe₂, in space group Ibam, lies 40 meV per atom below the crystal.", "The ground state's bands, in r²SCAN+rVV10, touch or overlap only slightly, and that functional can close a real gap."]}, "run_times": {"this_property": ["r²SCAN+rVV10 single point with electric field gradients (16 atoms, 420 k-points): 2.5 min on 4 vCPUs (Intel Xeon).", "r²SCAN+rVV10 single point with electric field gradients on a coarser k-mesh as a check (16 atoms, 200 k-points): 1.9 min on 4 vCPUs (Intel Xeon).", "r²SCAN+rVV10 single point (16 atoms, 200 k-points): 31 s on 16 vCPUs (AMD EPYC).", "Together these used 26 vCPU-minutes."]}}